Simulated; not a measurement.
{"title": "In(CH₃)₃(g) + NH₂* → NH(In(CH₃)₂)* + CH₄(g), at a surface Al atom on AlN(10-10)", "sort": "exchange with a surface group", "process": "epitaxy on AlN from the vapour, or its doping, pretreatment or contamination", "equation": "In(CH₃)₃(g) + NH₂* → NH(In(CH₃)₂)* + CH₄(g)", "surface": "AlN(10-10): the unreconstructed m-plane. It is clean but for the reacting site. The site is two bonded surface atoms (Al and N), of which the first bears NH₂ and the second H. The step takes place at the first of those two atoms. In the equation, * marks a group on the surface.", "molecules": ["trimethylindium"], "series": [{"series": "exchange with a surface group, as the crystal changes (reaction: In(CH₃)₃(g) + NH₂* → NH(In(CH₃)₂)* + CH₄(g); face: (10-10); cover of the other sites: none; other atom's group: H)", "what_changes": "the crystal", "here": "AlN, at a surface Al atom"}, {"series": "exchange with a surface group, as the reaction changes (crystal: AlN; face: (10-10); cover of the other sites: none; other atom's group: H; at a surface Al atom)", "what_changes": "the reaction", "here": "In(CH₃)₃(g) + NH₂* → NH(In(CH₃)₂)* + CH₄(g)"}], "method": {"slab": "The slab has 6 atomic layers, and was built at the bulk's r²SCAN+rVV10 lattice constants. Its lowest two layers are held, as is the underside's ending of H. The top's reconstruction and cover were chosen, and weren't tested against others. For this record DFT relaxed all but the 48 held atoms of the slab's 116 (Al₄₈N₄₉H₁₉), in a periodic cell of 12.42 by 9.95 Å at 90° (1.23 nm²) that is 25 Å high.", "dft": "Plane-wave PAW DFT in our DFT code, with a cutoff of 510 eV (around which the plane waves fade out), a 2×2 mesh of k-points shifted from Γ by 0.5 and 0.5 of a step, Gaussian smearing of 0.02 eV and a dipole correction. Each gas is one molecule in a box, at the same cutoff. Structures were converged on r²SCAN+rVV10's own forces, to 0.03 eV/Å unless a doubt says otherwise, by our optimiser, in which a learned potential only chooses the next point. Each energy is then a single point with a search for lower electronic states, magnetic ones included. The values in HSE06-D3(BJ), rev-vdW-DF2, RPBE and ωB97M-V are such single points on r²SCAN+rVV10's structures, and not those methods' own minima or saddles. RPBE has no dispersion term, so can put a state that dispersion binds, as it does a large adsorbed molecule, far too high.", "search": "Paths were searched with the potential PET-MAD (PET-MAD-S 1.6, learned from r²SCAN without spin), with D3(BJ) added. From 2 choices of reacting atoms it relaxed 112 poses with the bonds half made, tried to climb from 18 of them to saddles, and drove the bonds from 10 other starts, and found 12 paths, repeats included. 3 of the lowest paths were then tried in DFT. The record gives one that runs downhill from the gas if there is one, and otherwise the lowest, preferring those without side reactions. Each saddle has a negative curvature in DFT, and was followed down on both sides. A lower path, or another reaction altogether, may exist. Any barrier between the gas and the path's start wasn't searched for in DFT.", "zero_point_terms": "They are harmonic, from the vibrations of 17 atoms at and around the reacting bonds, with all the others held. Each is for r²SCAN+rVV10's own states, and needn't suit a method whose value is between others.", "warnings": "The optimiser's points go through the program's interface for dynamics, which can warn of a trajectory's energy whenever the search jumps to an unrelated structure. A real change of electronic state at a given structure shows against its single point, and is then listed as a doubt."}, "known_errors": ["This sort of step hasn't been checked against measurements. Where 17 of our saddles' energies from the gas were set against experiments, mostly for small molecules on silicon and metals, r²SCAN+rVV10 was off by 0.38 eV on average (70% of their mean size), and too low in 16. On the same structures the error was 0.30 eV (55%) in rev-vdW-DF2, 0.28 eV (51%) in RPBE.", "In 94 random steps of this kind, a second search with two to four times the tries found a path more than 0.1 eV lower, or one with no barrier, in 6, where barriers averaged 1.0 eV. Six slower ones hadn't ended, and neither search can find a mechanism that wasn't among its routes.", "On our structures, mostly of non-metals, VASP's single points repeated 133 of r²SCAN+rVV10's barriers to 0.008 eV on average (1% of their mean size), and 159 reaction energies to 0.012 eV (1%). A finer k-mesh moved such values by under 0.01 eV on average (under 1%), and by 0.17 eV at most.", "Energies are electronic ones, extrapolated to no smearing, with no zero-point, thermal or entropy terms and no spin–orbit coupling. They hold for this slab and coverage, and the slab's size wasn't varied for this case."], "doubts": ["Some of these results are doubtful; see the notes after them."], "reacting_bonds": {"site_and_mechanism": "the two bonds swap partners", "bonds_to_form": ["In117–N114", "C118–H116"], "bonds_to_break": ["In117–C118", "N114–H116"]}, "outcome": "One saddle was found on the path.", "values": [{"quantity": "barrier", "definition": "The energy of the saddle less that of the path's start.", "eV": {"r²SCAN+rVV10": 1.77, "HSE06-D3(BJ)": 1.86, "rev-vdW-DF2": 1.69, "RPBE": 1.67, "ωB97M-V": 2.0}, "agreement": "The slab's 4 methods with dispersion span 0.31 eV, or 18% of r²SCAN+rVV10's value.", "zero_point_term_to_add_eV": {"r²SCAN+rVV10": -0.16}}, {"quantity": "saddle's energy from the gas", "definition": "The energy of the saddle less that of the reactants apart. It's negative where the saddle lies below the gas's level.", "eV": {"r²SCAN+rVV10": -0.69, "HSE06-D3(BJ)": -0.77, "rev-vdW-DF2": -0.4, "RPBE": 0.77, "ωB97M-V": -0.48}, "agreement": "The slab's 4 methods with dispersion agree on the sign, and span 0.37 eV, or 54% of r²SCAN+rVV10's value. RPBE, without dispersion, has the opposite sign to r²SCAN+rVV10.", "zero_point_term_to_add_eV": {"r²SCAN+rVV10": -0.09}}, {"quantity": "reverse barrier, with further reactions", "definition": "The energy of the saddle less that of the path's end. It isn't that of the equation as written, since other bonds have changed too (in the path's end, N7–In117 and Al11–C122 formed, and In117–C122 parted).", "eV": {"r²SCAN+rVV10": 1.27, "HSE06-D3(BJ)": 1.31, "rev-vdW-DF2": 1.3, "RPBE": 1.48, "ωB97M-V": 1.41}, "agreement": "The slab's 4 methods with dispersion span 0.14 eV, or 11% of r²SCAN+rVV10's value.", "zero_point_term_to_add_eV": {"r²SCAN+rVV10": -0.11}}, {"quantity": "adsorption energy", "definition": "The energy of the path's start less that of the reactants apart. It's negative where the gas binds, before it reacts. Only places near the reacting sites were searched.", "eV": {"r²SCAN+rVV10": -2.45, "HSE06-D3(BJ)": -2.63, "rev-vdW-DF2": -2.1, "RPBE": -0.9, "ωB97M-V": -2.48}, "agreement": "The slab's 4 methods with dispersion agree on the sign, and span 0.53 eV, or 22% of r²SCAN+rVV10's value. RPBE, without dispersion, has the same sign as r²SCAN+rVV10.", "zero_point_term_to_add_eV": {"r²SCAN+rVV10": 0.06}}, {"quantity": "reaction energy, with further reactions", "definition": "The energy of the products apart less that of the reactants apart. It's negative where the step releases energy. The surface after was relaxed from this path's end, and may not be in its lowest form. It isn't that of the equation as written, since other bonds have changed too (in the surface after the step, N7–In117 and Al11–C122 formed, and In117–C122 parted).", "eV": {"r²SCAN+rVV10": -1.68, "HSE06-D3(BJ)": -1.75, "rev-vdW-DF2": -1.48, "RPBE": -0.8, "ωB97M-V": -1.57}, "agreement": "The slab's 4 methods with dispersion agree on the sign, and span 0.27 eV, or 16% of r²SCAN+rVV10's value. RPBE, without dispersion, has the same sign as r²SCAN+rVV10.", "zero_point_term_to_add_eV": {"r²SCAN+rVV10": -0.03}}, {"quantity": "reaction energy to the lowest product found", "definition": "The same equation's energy, to the lowest product of a separate search over sites and conformers, which a learned potential proposed and DFT relaxed. No path to that product was calculated. This case's series take this value. In it N114 is bonded to H116, Al2, Al1 and In117; In117 is bonded to C126, C122, N114 and N13.", "eV": {"r²SCAN+rVV10": -1.86, "HSE06-D3(BJ)": -1.98, "rev-vdW-DF2": -1.66, "RPBE": -0.93, "ωB97M-V": -1.88}, "agreement": "The slab's 4 methods with dispersion agree on the sign, and span 0.32 eV, or 17% of r²SCAN+rVV10's value. RPBE, without dispersion, has the same sign as r²SCAN+rVV10."}, {"quantity": "reaction energy before anything leaves, with further reactions", "definition": "The energy of the path's end less that of the reactants apart. It isn't that of the equation as written, since other bonds have changed too (in the path's end, N7–In117 and Al11–C122 formed, and In117–C122 parted).", "eV": {"r²SCAN+rVV10": -1.95, "HSE06-D3(BJ)": -2.07, "rev-vdW-DF2": -1.71, "RPBE": -0.71, "ωB97M-V": -1.89}, "agreement": "The slab's 4 methods with dispersion agree on the sign, and span 0.36 eV, or 18% of r²SCAN+rVV10's value. RPBE, without dispersion, has the same sign as r²SCAN+rVV10.", "zero_point_term_to_add_eV": {"r²SCAN+rVV10": 0.01}}, {"quantity": "desorption energy of what leaves, with further reactions", "definition": "The energy of the products apart less that of the path's end. It includes the surface's relaxation afterwards, and no barrier to it was searched for. It isn't that of the equation as written, since other bonds have changed too (in the surface after the step, N7–In117 and Al11–C122 formed, and In117–C122 parted; in the path's end, N7–In117 and Al11–C122 formed, and In117–C122 parted).", "eV": {"r²SCAN+rVV10": 0.27, "HSE06-D3(BJ)": 0.33, "rev-vdW-DF2": 0.22, "RPBE": -0.09, "ωB97M-V": 0.31}, "agreement": "The slab's 4 methods with dispersion agree on the sign, and span 0.11 eV, or 41% of r²SCAN+rVV10's value. RPBE, without dispersion, has the opposite sign to r²SCAN+rVV10.", "zero_point_term_to_add_eV": {"r²SCAN+rVV10": -0.04}}], "rate_constants": {"about": "log₁₀ of rates in s⁻¹ over one saddle at one site, by harmonic transition-state theory. Each takes its method's energies, and r²SCAN+rVV10's quantum vibrations of the atoms that the zero-point terms cover, with those under 50 cm⁻¹ raised to that. The spread is that of the methods with dispersion. It isn't the whole error, since tunnelling, other paths, anharmonic motion and the other atoms' entropy are left out. None is given where a barrier is too low for the theory, or from a molecule that the method binds by under 3kT. They haven't been checked against measurements, and aren't rates of growth or etching.", "tables": [{"of": "From the gas over the saddle. It's for a free site and an ideal gas at 1 Torr, and holds while adsorbed molecules mostly desorb again. None is given where they would mostly fill the site.", "rates": [{"celsius": 1100, "log10_per_second": {"r²SCAN+rVV10": 2.0, "HSE06-D3(BJ)": 2.3, "rev-vdW-DF2": 1.0, "RPBE": -3.4, "ωB97M-V": 1.2}, "spread_in_decades": 1.3}, {"celsius": 1350, "log10_per_second": {"r²SCAN+rVV10": 1.7, "HSE06-D3(BJ)": 2.0, "rev-vdW-DF2": 0.8, "RPBE": -2.8, "ωB97M-V": 1.1}, "spread_in_decades": 1.2}, {"celsius": 1600, "log10_per_second": {"r²SCAN+rVV10": 1.5, "HSE06-D3(BJ)": 1.7, "rev-vdW-DF2": 0.8, "RPBE": -2.4, "ωB97M-V": 1.0}, "spread_in_decades": 0.9}]}, {"of": "From the path's start over the saddle. The molecule can desorb instead, so this doesn't rank gases by how readily they react.", "rates": [{"celsius": 1100, "log10_per_second": {"r²SCAN+rVV10": 7.1, "HSE06-D3(BJ)": 6.8, "rev-vdW-DF2": 7.4, "RPBE": 7.5, "ωB97M-V": 6.3}, "spread_in_decades": 1.1}, {"celsius": 1350, "log10_per_second": {"r²SCAN+rVV10": 8.1, "HSE06-D3(BJ)": 7.8, "rev-vdW-DF2": 8.3, "RPBE": 8.4, "ωB97M-V": 7.3}, "spread_in_decades": 1.0}, {"celsius": 1600, "log10_per_second": {"r²SCAN+rVV10": 8.8, "HSE06-D3(BJ)": 8.5, "rev-vdW-DF2": 9.0, "RPBE": 9.0, "ωB97M-V": 8.1}, "spread_in_decades": 0.9}]}]}, "states": {"about": "All of these are r²SCAN+rVV10's, unless a key names another method. An atom's number is its place in the cell, and a bonded neighbour is any atom within about 1.3 times the sum of the covalent radii, which at a saddle can be a mere contact. Energies count from the surface before the step, with any arriving gas far away. An imaginary wavenumber is from DFT's curvature along a direction that the optimiser's model gave, so its size is a lower limit. Stiff vibrations are the harmonic ones above 1300 cm⁻¹, of the atoms around the reacting bonds alone. A slab's gap and edges are those of the whole thin slab at its k-points, surface states and underside included, so they aren't the material's own. Those points omit Γ, so they can overstate even the slab's gap, and serve only to compare states. Where a molecule has no bound empty level, its LUMO is a state of its box. The dipole is the whole cell's, and is positive where its positive end is on top.", "in_order": [{"state": "the surface before the step", "is": "a minimum", "lengths_Å": {"N114–H116": 1.02}, "stiff_vibrations_per_cm": [1576, 3435, 3531], "bonded_neighbours_Å": {"N114": "H116 1.02, H115 1.02, Al2 1.99, Al3 2.08", "H116": "N114 1.02"}, "bader_charges_e": {"N114": -1.58, "H116": 0.36}, "gap_eV": {"r²SCAN+rVV10": 3.1, "HSE06-D3(BJ)": 3.82}, "band_edges_from_the_vacuum_eV": {"r²SCAN+rVV10": {"highest_filled": -5.11, "lowest_empty": -2.01}, "HSE06-D3(BJ)": {"highest_filled": -5.59, "lowest_empty": -1.77}}, "dipole_e_Å": 1.31}, {"state": "the arriving gas", "is": "a molecule of InC₃H₉", "lengths_Å": {"In117–C118": 2.17}, "bonded_neighbours_Å": {"In117": "C126 2.17, C122 2.17, C118 2.17", "C118": "H120 1.09, H121 1.09, H119 1.09, In117 2.17"}, "bader_charges_e": {"In117": 1.23, "C118": -0.38}, "homo_lumo_gap_eV": {"r²SCAN+rVV10": 4.76, "HSE06-D3(BJ)": 5.4}}, {"state": "the path's start", "is": "a minimum", "energy_eV": -2.45, "lengths_Å": {"In117–N114": 3.26, "C118–H116": 2.97, "In117–C118": 2.19, "N114–H116": 1.02}, "bonded_neighbours_Å": {"N114": "H116 1.02, H115 1.02, Al2 2.00, Al3 2.09", "H116": "N114 1.02", "In117": "C126 2.17, C118 2.19, C122 2.49, N7 2.17", "C118": "H119 1.09, H121 1.09, H120 1.10, In117 2.19"}, "bader_charges_e": {"N114": -1.59, "H116": 0.35, "In117": 1.36, "C118": -0.37, "sum over the atoms from the gas": -0.23}, "gap_eV": {"r²SCAN+rVV10": 2.97, "HSE06-D3(BJ)": 3.72}, "dipole_e_Å": 1.29, "other_bonds_since_the_reactants": "N7–In117 and Al11–C122 formed"}, {"state": "the saddle", "is": "a saddle", "energy_eV": -0.69, "lengths_Å": {"In117–N114": 3.12, "C118–H116": 1.3, "In117–C118": 2.52, "N114–H116": 1.52}, "angles_deg": {"C118–In117–N114": 59, "H116–N114–In117": 45, "In117–C118–H116": 66, "N114–H116–C118": 169}, "imaginary_wavenumber_per_cm": 1032, "bonded_neighbours_Å": {"N114": "H115 1.02, Al3 1.95, Al2 1.95", "H116": "C118 1.30", "In117": "N7 2.09, C126 2.14, C122 2.36, C118 2.52", "C118": "H119 1.09, H121 1.10, H120 1.10, H116 1.30, In117 2.52"}, "bader_charges_e": {"N114": -1.82, "H116": 0.32, "In117": 1.43, "C118": -0.38}, "gap_eV": {"r²SCAN+rVV10": 2.82, "HSE06-D3(BJ)": 3.6}, "dipole_e_Å": 1.39, "other_bonds_since_the_reactants": "N7–In117 and Al11–C122 formed"}, {"state": "the path's end", "is": "a minimum", "energy_eV": -1.95, "lengths_Å": {"In117–N114": 2.16, "C118–H116": 1.09, "In117–C118": 5.4, "N114–H116": 5.02}, "bonded_neighbours_Å": {"N114": "H115 1.02, Al2 2.03, Al3 2.03, In117 2.16", "H116": "C118 1.09", "In117": "N7 2.11, N114 2.16, C126 2.13", "C118": "H119 1.09, H116 1.09, H120 1.09, H121 1.09"}, "bader_charges_e": {"N114": -1.77, "H116": -0.03, "In117": 1.41, "C118": -0.05}, "gap_eV": {"r²SCAN+rVV10": 2.55, "HSE06-D3(BJ)": 3.29}, "dipole_e_Å": 1.56, "other_bonds_since_the_reactants": "N7–In117 and Al11–C122 formed, and In117–C122 parted"}, {"state": "the surface after the step", "is": "a minimum", "lengths_Å": {"In117–N114": 2.16}, "bonded_neighbours_Å": {"N114": "H115 1.02, Al2 2.03, Al3 2.03, In117 2.16", "In117": "N7 2.11, N114 2.16, C126 2.13"}, "bader_charges_e": {"N114": -1.77, "In117": 1.41}, "gap_eV": {"r²SCAN+rVV10": 2.55, "HSE06-D3(BJ)": 3.28}, "band_edges_from_the_vacuum_eV": {"r²SCAN+rVV10": {"highest_filled": -4.55, "lowest_empty": -2.0}, "HSE06-D3(BJ)": {"highest_filled": -5.03, "lowest_empty": -1.75}}, "dipole_e_Å": 1.48, "other_bonds_since_the_reactants": "N7–In117 and Al11–C122 formed, and In117–C122 parted"}, {"state": "the leaving gas", "is": "a molecule of CH₄", "lengths_Å": {"C118–H116": 1.09}, "bonded_neighbours_Å": {"H116": "C118 1.09", "C118": "H119 1.09, H121 1.09, H116 1.09, H120 1.09"}, "bader_charges_e": {"H116": 0.0, "C118": 0.02}, "homo_lumo_gap_eV": {"r²SCAN+rVV10": 9.73, "HSE06-D3(BJ)": 10.18}}]}, "structures": {"about": "Positions in Å of the reacting groups and the atoms that hold them, with the vacuum along +z. The slab is periodic in its plane, so two bonded atoms may be printed a cell apart. The minima and saddles are r²SCAN+rVV10's.", "the path's start": "Al2 4.82 2.39 13.74; Al3 7.59 2.43 13.74; N7 7.73 4.30 13.77; Al11 7.80 7.57 13.83; N114 6.15 2.09 15.21; H115 6.19 1.08 15.41; H116 6.10 2.54 16.12; In117 7.62 4.92 15.85; C118 5.66 5.41 16.70; H119 5.83 5.81 17.70; H120 5.16 6.20 16.12; H121 4.97 4.57 16.80; C122 8.20 7.35 15.86; H123 8.80 6.75 16.56; H124 8.89 8.19 15.67; H125 7.38 7.78 16.43; C126 9.18 3.89 16.94; H127 9.12 4.08 18.02; H128 9.10 2.81 16.78; H129 10.15 4.22 16.56", "the saddle": "Al2 4.88 2.40 13.82; Al3 7.55 2.41 13.80; N7 7.75 4.32 13.72; Al11 7.75 7.55 13.75; N114 6.23 2.36 15.24; H115 6.23 1.57 15.88; H116 6.09 3.61 16.09; In117 7.95 4.92 15.72; C118 5.73 4.59 16.86; H119 6.22 4.62 17.84; H120 5.53 5.62 16.54; H121 4.74 4.15 17.02; C122 7.73 7.26 15.93; H123 7.56 6.91 16.95; H124 8.63 7.88 16.02; H125 6.89 7.96 15.79; C126 9.26 4.20 17.25; H127 8.95 4.58 18.23; H128 9.22 3.11 17.27; H129 10.27 4.52 17.04", "the path's end": "Al2 4.87 2.42 13.80; Al3 7.59 2.31 13.67; N7 7.74 4.24 13.76; Al11 7.72 7.59 13.85; N114 6.30 2.37 15.23; H115 6.27 1.60 15.89; H116 3.91 6.65 16.29; In117 7.47 4.09 15.85; C118 2.83 6.80 16.34; H119 2.52 6.74 17.38; H120 2.60 7.80 15.97; H121 2.32 6.02 15.77; C122 7.42 7.03 15.76; H123 6.59 6.30 15.89; H124 8.28 6.67 16.33; H125 7.07 7.92 16.30; C126 8.39 4.27 17.77; H127 7.79 4.93 18.39; H128 8.45 3.29 18.23; H129 9.38 4.69 17.64"}, "notes_on_the_results": {"doubts": ["As relaxed, the surface differs from the surface as it was built and described: it has gained 1 Al–N bond.", "The search met a form of the surface 0.23 eV below the one that it began from, and energies count from the lower. A state that doesn't share that form may be too high by about as much.", "By the path's end, N7–In117 and Al11–C122 formed, and In117–C122 parted too. The equation doesn't show that, and the energies include it."]}, "run_times": ["relaxations with the learned potential PET-MAD and D3(BJ) (116 atoms): 75 s on 8 vCPUs (Intel Xeon).", "search for the step's paths with the learned potential PET-MAD and D3(BJ) (129 atoms): 4,201 s on 16 vCPUs (AMD EPYC).", "r²SCAN+rVV10 relaxation in our DFT code, with the learned potential PET-MAD choosing the steps, 9 runs (116 to 129 atoms): 53 to 250 s each on 16 vCPUs (AMD EPYC, Intel Xeon).", "r²SCAN+rVV10 single point in our DFT code, with a search for lower electronic states, 12 runs (116 to 129 atoms): 86 to 680 s each on 16 vCPUs (AMD EPYC, AMD EPYC 9755, Intel Xeon).", "r²SCAN+rVV10 relaxation of a molecule in our DFT code, with the learned potential PET-MAD choosing the steps, 2 runs (5 to 13 atoms): 17 to 52 s each on 8 vCPUs (AMD EPYC, Intel Xeon).", "r²SCAN+rVV10 single point of a molecule in our DFT code, with a search for lower electronic states, 2 runs (5 to 13 atoms): 26 to 50 s each on 8 vCPUs (AMD EPYC, Intel Xeon).", "r²SCAN+rVV10 search for saddles and their ends in our DFT code, with the learned potential PET-MAD choosing the steps (129 atoms): 890 s on 16 vCPUs (AMD EPYC).", "search for the lowest product with the learned potential PET-MAD and D3(BJ) (129 atoms): 348 s on 16 vCPUs (AMD EPYC).", "rev-vdW-DF2 single point in our DFT code, with a search for lower electronic states, 2 runs (116 to 124 atoms): 107 to 110 s each on 16 vCPUs (Intel Xeon).", "RPBE single point in our DFT code, with a search for lower electronic states, 2 runs (116 to 124 atoms): 39 to 61 s each on 16 vCPUs (AMD EPYC, Intel Xeon).", "HSE06-D3(BJ) single point in our DFT code, with a search for lower electronic states, 2 runs (116 to 124 atoms): 19 to 37 s each on one H100.", "ωB97M-V single point in our DFT code, with a search for lower electronic states, 2 runs (116 to 124 atoms): 41 to 47 s each on one H100.", "rev-vdW-DF2 single point of a molecule in our DFT code, with a search for lower electronic states, 2 runs (5 to 13 atoms): 17 to 21 s each on 8 vCPUs (AMD EPYC, AMD EPYC 9755).", "RPBE single point of a molecule in our DFT code, with a search for lower electronic states, 2 runs (5 to 13 atoms): 12 to 17 s each on 8 vCPUs (AMD EPYC, Intel Xeon).", "HSE06-D3(BJ) single point of a molecule in our DFT code, with a search for lower electronic states, 2 runs (5 to 13 atoms): 28 to 42 s each on 8 vCPUs (AMD EPYC, Intel Xeon).", "ωB97M-V single point of a molecule in our DFT code, with a search for lower electronic states, 2 runs (5 to 13 atoms): 71 to 116 s each on 8 vCPUs (AMD EPYC, Intel Xeon).", "rev-vdW-DF2 single points on 4 structures in our DFT code, with a search for lower electronic states (129 atoms): 493 s on 16 vCPUs (Intel Xeon).", "RPBE single points on 4 structures in our DFT code, with a search for lower electronic states (129 atoms): 222 s on 16 vCPUs (AMD EPYC).", "HSE06-D3(BJ) single points on 4 structures in our DFT code, with a search for lower electronic states (129 atoms): 68 s on one H100.", "ωB97M-V single points on 4 structures in our DFT code, with a search for lower electronic states (129 atoms): 193 s on one H100.", "r²SCAN+rVV10 force constants by finite differences in our DFT code, 5 runs (116 to 129 atoms): 591 to 1,223 s each on 16 vCPUs (AMD EPYC, Intel Xeon).", "r²SCAN+rVV10 force constants by finite differences in our DFT code, 2 runs (5 to 13 atoms): 185 to 400 s each on 8 vCPUs (AMD EPYC, Intel Xeon)."]}